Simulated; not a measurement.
{"film": "amorphous In–Ga oxide (In:Ga = 1:2)", "defect": "an oxygen vacancy", "series": "Oxygen vacancies in amorphous In–Ga oxide (In:Ga = 1:2), from site to site", "method": "Plane-wave PAW DFT in our DFT code, at the one k-point (¼, ¼, ¼) and at the film's own fixed lattice. r²SCAN found the structures, with the middle of a smooth cutoff at 330 eV in the searches and then at 540 eV. HSE06, DD-PBE0 and HISS are single points at those structures, at 510 eV. DD-PBE0 has 1/ε∞ = 0.284 of exact exchange, by the film's calculated ε∞, and HISS is a double range-separated hybrid. An even number of electrons was relaxed without spin, and then tested for a lower magnetic state in r²SCAN, but in the hybrids only at saddles with a narrow gap. \"HSE06, relaxed\" is no single point, but has each structure converged again in HSE06. At each charge DFT relaxed starting structures about the site, and for a full shell that stayed there a learned potential proposed more. The lowest form at the site was taken, which needn't be the lowest in the cell. Where hops were searched, it then settled, step by step, into any lower minimum that it reaches with its electrons kept, either over less than 0.2 eV or, if that minimum is no hop away, by a way no higher than its lowest hop. Values are for the settled form unless they say otherwise. A vacancy lies at that O site of the perfect film which is left over when all O are matched to those by the least movement, so it can move while trapped electrons stay on some of the same metals. An ionised one often settles at another site, and its main level then includes that move. Annealing, which wasn't done, would let an ionised one find lower sites and the glass close up further about it, and so raise its levels. A formation energy has the Fermi level at the conduction edge, counts O from ½O₂ and H from ½H₂ at rest, and has Kumagai and Oba's correction for a charge's images. A level (q/q′) is the Fermi level at which those charges tie. Levels are counted from the same method's conduction edge in the perfect cell, with its atoms at rest, so a negative one is in the gap and a positive one in the band. That edge is at Γ, from a 2×2×2 mesh. Electrons that spread over more than a quarter of the atoms are the band's, and give no value. Atoms' shares and charges, lengths and harmonic wavenumbers are r²SCAN's. A free energy adds the ideal gas and three modes for each atom that comes or goes, and no other change in the film's vibrations or edges. To see whether the glass itself had relaxed, each full shell's form was undone, with any missing O put back in the best of up to 25 holes. A form one hop away wasn't, and may include such a gain. It's the end of one of the lowest few hops, and others may end lower. In, Ga and Zn count as bonded to O within 2.65, 2.35 and 2.5 Å, and to H within 2.45, 2.2 and 2.25. A bond to O is broken or made if it passes that by 0.15 Å on both sides. Coordinates are in Å from the O, the vacant site, the H or the middle of two H.", "film's_making": "The film is modelled by 8 cubic, periodic and stoichiometric cells of 180 atoms, with no surface and no hydrogen of their own. A learned potential cooled each from a melt, at 10 K/ps from 1,900 to 700 K, at no pressure. r²SCAN relaxed the cells to zero pressure, though a cube keeps a shear stress of about 1 GPa, and aged them: it put a vacancy (neutral, and +2) or a proton at each O, or a hydride beside each metal atom, relaxed, undid that and relaxed again, and kept any form that was over 0.04 eV lower with no O–O or metal–metal bond. A wider search can still find lower ones. A sputtered or ALD film isn't made so, and its structure may differ.", "known_errors": "At 34 sites r²SCAN's search was repeated with twice the effort and another seed. Of their 60 forms, 49 kept their energy within 0.05 eV. Seven came out lower, by up to 0.4 eV (about 30% of r²SCAN's gap), and four higher, by up to 0.75. Forms in five compositions were relaxed again in cells eight times as large, in r²SCAN at the lower cutoff and with no new search. Some bare vacancies then gave their electrons to the band, and fell by 0.4 to 1.5 eV (30% of r²SCAN's gap or more), so the small cell can hold forms that a film wouldn't. They were all three neutral ones whose filled level lay within 0.3 eV of the conduction edge, three of 13 from there to 0.7, and seven of nine at +1 within 0.6, but none of 13 deeper forms. With electrons kept at the defect, 39 levels moved by 0.05 eV (root mean square; 4% of that gap), and 81 formation energies by 0.06, but 20 others, in which more than five atoms move over 0.5 Å, by 0.18 (15%). At the same structures, 16 r²SCAN levels differed in VASP by 0.04 eV, and 40 formation energies by 0.07 (root mean squares; 3 and 5% of the gap). From each method's conduction edge, 29 levels lay on average 0.57 eV higher in r²SCAN than in the RPA with G₀W₀'s edge, and 0.40 higher in HSE06 (19 and 14% of G₀W₀'s gap). DD-PBE0's and HISS's differed from the RPA's by 2 and 5% of it (root mean squares), though their gaps are 17% wider. Where the ionised vacancy barely stays at its site, how far it settles depends on the search. ", "lab_check": "We found no measured thermodynamic level or formation energy of this defect in an amorphous film, so those and their trends with composition are unchecked. In crystalline ZnO, each method makes the vacancy deep, with no stable +1 charge, as is observed. Its filled level's depth there was 32% (1.0 eV) less than its absorption peak's energy in HSE06, which misses our bar of 0.8 eV, and 9 to 11% less in DD-PBE0 and HISS. With no bar set, 53 neutral vacancies' filled levels in amorphous InGaZnO₄ were compared with the mean optical depths of states in two sorts of transistor, which were put down to vacancies only by comparison with DFT. On average HSE06's were 17 and 31% too shallow, DD-PBE0's 36 and 13% too deep, and HISS's within 15%. HSE06's gap of amorphous InGaZnO₄ is 21% under measured ones, and DD-PBE0's and HISS's are 8 to 9% over.", "cell": {"atoms": "In24 Ga48 O108", "side_Å": 13.04, "film's_density_g/cm³": 5.82}, "site": "cell 5, site 73 (In2Ga), an O that was chosen at random, apart from its cell's others", "that_O_in_the_perfect_film": {"its_metals_(and_how_many_O_each_has)": "Ga at 1.83 Å (4 O), In at 2.06 Å (5 O), In at 2.15 Å (5 O)", "Bader_charge_e": -1.29, "electron's_potential_energy_over_the_mean_at_O_eV": -0.22, "atoms_within_3.5_Å_xyz": "O 0.00 0.00 0.00; Ga -0.47 0.14 -1.76; In -1.35 0.40 1.50; In 1.12 -1.82 0.22; O 2.30 -0.49 1.32; O -1.88 -1.15 -1.75; O 0.91 -0.53 -2.69; O -1.41 2.47 0.98; O -1.72 1.45 -2.33; O -0.03 0.48 3.21; O -2.46 -1.60 1.40; In 2.52 2.10 0.26; O 1.89 2.08 -1.80; O -3.20 1.04 -0.35; O 0.41 -3.03 -1.45; Ga 1.83 0.20 2.94"}, "cell's_gap_eV": {"r²SCAN": 1.83, "HSE06": 2.89, "DD-PBE0": 3.92, "HISS": 3.87, "HSE06, relaxed": 2.94}, "calculated_static_permittivity_in_the_correction": 12.8, "charges": [{"charge": "+2", "starting_structures": "30, of which 13 went to another place or bonding", "has_settled_at_another_O_site": {"its_metals_(and_how_many_O_each_has)": "Ga at 1.89 Å (4 O), Ga at 1.92 Å (5 O), Ga at 1.94 Å (5 O)", "Bader_charge_e": -1.32, "electron's_potential_energy_over_the_mean_at_O_eV": -0.16}, "from_the_chosen_site_Å": 3.38, "film's_change": {"furthest_move": "O by 3.34 Å", "move_over_0.5_Å": "9 O and 2 Ga", "bonds_broken": "1 In–O and 7 Ga–O", "bonds_made": "1 In–O and 5 Ga–O"}, "atoms_within_3.5_Å_xyz": "O 1.06 0.14 -1.29; Ga 0.89 1.69 -0.28; Ga -0.13 -1.26 -1.74; O -1.77 -1.38 -1.01; O 1.56 1.37 1.44; Ga -1.97 -0.03 1.75; O -0.20 -0.34 2.71; In 1.85 -0.73 2.03; O 0.69 -2.42 1.31; O -2.81 0.70 0.19; O -0.54 2.83 -0.40; O 1.35 -2.37 -1.49; Ga 2.65 -0.97 -1.36; O -1.62 0.96 -2.55; O -1.46 1.88 2.34; O -2.03 -1.93 1.80; O 3.16 -1.01 0.41", "formation_energy_eV": {"r²SCAN": 2.89, "HSE06": 3.21, "DD-PBE0": 4.15, "HISS": 4.32, "HSE06, relaxed": 3.25}, "of_which_the_images'_correction_in_r²SCAN_eV": 0.32, "formation_energy_at_the_chosen_site,_before_it_settles_eV": {"r²SCAN": 3.23, "HSE06": 3.59, "DD-PBE0": 4.54, "HISS": 4.79, "HSE06, relaxed": 3.67}}, {"charge": "+1", "starting_structures": "7, of which 1 gave electrons to the conduction band", "trapped_electrons": {"of_the_highest_filled_level": "Ga with 3 O has 29% (and gains 0.49 e), In with 5 O has 7% (and gains 0.13 e)", "closest_of_those_metals": "Ga–In at 2.97 Å, against 3.39 in the perfect film"}, "has_settled_at_another_O_site": {"its_metals_(and_how_many_O_each_has)": "Ga at 1.82 Å (5 O), Ga at 1.97 Å (5 O), In at 2.09 Å (5 O)", "Bader_charge_e": -1.32, "electron's_potential_energy_over_the_mean_at_O_eV": 0.57}, "from_the_chosen_site_Å": 2.7, "film's_change": {"furthest_move": "O by 1.59 Å", "move_over_0.5_Å": "6 O, 1 In and 1 Ga", "bonds_broken": "1 In–O and 3 Ga–O", "bonds_made": "4 In–O and 2 Ga–O"}, "trapped_electrons'_Kohn–Sham_level_eV": {"r²SCAN": -0.76, "HSE06": -1.31, "DD-PBE0": -2.23, "HISS": -1.91, "HSE06, relaxed": -1.36}, "formation_energy_eV": {"r²SCAN": 3.8, "HSE06": 4.04, "DD-PBE0": 4.61, "HISS": 5.08, "HSE06, relaxed": 4.06}, "of_which_the_images'_correction_in_r²SCAN_eV": 0.15}, {"charge": "0", "starting_structures": "31, of which 6 gave electrons to the conduction band", "trapped_electrons": {"of_the_highest_filled_level": "Ga with 3 O has 23% (and gains 0.70 e), In with 5 O has 14% (and gains 0.44 e)", "closest_of_those_metals": "Ga–In at 2.64 Å, against 3.39 in the perfect film"}, "film's_change": {"furthest_move": "O by 1.32 Å", "move_over_0.5_Å": "5 O and 3 In", "bonds_broken": "1 In–O and 2 Ga–O", "bonds_made": "6 In–O and 1 Ga–O"}, "atoms_within_3.5_Å_xyz": "O 1.12 0.04 1.07; Ga -0.50 0.29 -1.53; In -1.32 0.31 0.98; In 1.58 -2.07 0.62; O -1.90 -1.08 -1.68; O 0.74 -0.45 -2.63; In 2.19 1.85 0.37; O -1.54 2.57 1.13; O 0.62 -2.86 -1.39; O -2.48 -1.66 1.31; O 2.99 -1.21 -0.65; O 1.89 2.06 -1.76; O -1.84 1.50 -2.41; Ga 1.75 0.14 2.91; O 0.04 -3.08 1.59; O -3.28 1.15 -0.38", "trapped_electrons'_Kohn–Sham_level_eV": {"r²SCAN": -0.94, "HSE06": -1.58, "DD-PBE0": -2.5, "HISS": -2.15, "HSE06, relaxed": -1.7}, "formation_energy_eV": {"r²SCAN": 3.34, "HSE06": 3.23, "DD-PBE0": 3.34, "HISS": 3.81, "HSE06, relaxed": 3.24}}], "level_(+2/0)_from_the_conduction_edge_eV": {"r²SCAN": 0.22, "HSE06": 0.01, "DD-PBE0": -0.41, "HISS": -0.26, "HSE06, relaxed": -0.01}, "stable_charge_at_the_conduction_edge,_before_any_hop": {"r²SCAN": "+2", "HSE06": "+2", "DD-PBE0": "0", "HISS": "0", "HSE06, relaxed": "0"}, "those_methods_agree_on_it": false, "levels_with_every_charge_at_the_chosen_site_eV": {"(+2/0)": {"r²SCAN": 0.06, "HSE06": -0.18, "DD-PBE0": -0.6, "HISS": -0.49, "HSE06, relaxed": -0.22}}, "notes": ["At charge +2, the film doesn't go back once the defect is undone, but in r²SCAN stays 0.08 eV over where it began."], "note_on_the_runs": "A run of rough relaxations has up to four, with the time of all and the steps of the longest.", "run_times": ["rough r²SCAN relaxations of a search, in our DFT code, 52 runs (179 to 180 atoms): 89 to 1,933 s each on 4 vCPUs (AMD EPYC, Intel Xeon).", "relaxations with a learned potential, and not DFT, 2 runs (179 atoms): 7 to 8 s each on one shared H100.", "r²SCAN relaxation and single point, in our DFT code, 6 runs (179 to 180 atoms): 178 to 1,683 s each on 8 vCPUs (AMD EPYC, AMD EPYC 9755, Intel Xeon).", "single points in HSE06, DD-PBE0, HISS, with the search for lower states, in our DFT code, 5 runs (179 to 180 atoms): 39 to 159 s each on one H100.", "HSE06 relaxation and single point, in our DFT code, 5 runs (179 to 180 atoms): 22 to 71 s each on one H100.", "the molecule O₂ in each method, in our DFT code (2 atoms): 44 s on one H200.", "r²SCAN force constants by finite differences, in our DFT code (180 atoms): 324 s on 8 vCPUs (Intel Xeon).", "single points in r²SCAN, HSE06, DD-PBE0, HISS, with the search for lower states, in our DFT code (180 atoms): 138 s on one H100.", "single points in HSE06, with the search for lower states, in our DFT code (180 atoms): 41 s on one H100."]}